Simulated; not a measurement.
{"material": "amorphous SiO₂/largely crystalline HfO₂ with an oxide layer of 50% B and 50% Ca", "family": "dipole layers between amorphous silica and largely crystalline hafnia", "design": {"dopant": "Ca", "codopant": "B", "share": 50}, "added_cations_1e14_per_cm2": {"B": 3.63, "Ca": 3.63}, "method": "Learned potentials made this structure. NEP89 quenched the two films, and PET-MAD relaxed them, and then, with every mass set to 25 u, melted the middle of the stack at 5000 K, held it at 3200 K for 4.5 ps, cooled it to 1400 K in 9 ps and then to 100 K, and relaxed it. r²SCAN at 500 eV (PAW, Γ point, dipole correction) then relaxed it for up to 12 steps, towards 0.12 eV/Å. Atoms tagged 0 stayed where the potentials put them, and those tagged 2 moved as one body. The undoped stacks' and crystalline oxides' values were calculated beforehand in the DFT code, with the same PAW files. A threshold shift is the vacuum step of a blank, which is the same stack with a layer of HfO₂, less this stack's.", "check_against_measurements": "This method missed its check: for six elements, differences between mean shifts were 0.32 V off, where 0.25 was allowed and predicting no change gives 0.44. That supports a large change's direction, and not its size. The other quantities are unchecked. No measured shift was compared for B. No measured shift was compared for Ca.", "limits": "There is no silicon channel, gate metal or fixed charge, and the layer was put at the interface by hand. The potentials have no explicit long-range electrostatics. PET-MAD's energies favour large dipoles more than r²SCAN's do, so it probably exaggerates differences between layers. The slab's free faces can set its gap. The melt's height is fixed by an assumed volume for each oxide, which the added thickness mostly repeats.", "note": "This is one small glass. Its step scatters from glass to glass by 0.6 to 1.2 V, depending on the layer, so only the mean of many is a prediction. A state's shares are as the DFT code divides it among the atoms, and another division would give other shares.", "zero_of_the_shifts": "The blank only adds HfO₂ to HfO₂, which should shift nothing, yet its vacuum step lies 0.26 ± 0.05 V from that of the stack with no layer, for an unknown cause. So the zero of these shifts is unsure by about that much, and those from the blank were mostly more negative than the measured ones.", "threshold_shift_of_all_cells_V": {"mean": -0.657, "standard_error": 0.076, "cells": 128, "mean_from_the_stack_with_no_layer": -0.392}, "r2SCAN": {"vacuum_step_hafnia_less_silica_eV": -1.471, "slab_gap_eV": 3.417, "highest_filled_state_shares": {"O": 0.93, "Si": 0.0, "Hf": 0.04, "B": 0.01, "Ca": 0.02}, "lowest_empty_state_shares": {"O": 0.4, "Si": 0.0, "Hf": 0.6, "B": 0.0, "Ca": 0.0}, "threshold_shift_V": 0.082, "largest_force_left_eV_per_angstrom": 0.057, "dopants": {"B": {"effective_coordination_number": 2.96, "oxygen_bond_angstrom": 1.374, "share_of_its_oxygens_on_Si": 0.17, "share_of_its_oxygens_on_Hf": 0.67}, "Ca": {"effective_coordination_number": 4.72, "oxygen_bond_angstrom": 2.344, "share_of_its_oxygens_on_Si": 0.37, "share_of_its_oxygens_on_Hf": 0.58}}, "Si_O_Si_bridges": 45, "oxygens_on_one_Si": 6, "O_O_bonds": 0}, "structure_from_the_learned_potentials": {"cell_angstrom": [10.5, 10.5, 29.0], "elements": "O O O Si O O Si Si O O O O O O Si O O Si Si O O O Si O O Si Si Si Si O O O Si Si O O O O O O O O O Si O Si O O O O O O Si Si Si O Si O Si O Si O O Si O Si Si O O O O O O O Hf O O O Hf O O O Hf O O O O Hf Hf Hf O Hf Hf Hf O Hf Hf O Hf O Hf Hf O O O Hf Hf O O O O O Hf O O O Hf O O O Hf Hf O Hf O Hf Hf O O O O O O O O O Hf O O O O O O O O O O B O B O Ca O Ca Ca Ca O O B O O B", "tags": "001010111011001110000110000011110101011110001100110011000111111100001100212122211211121222112121112111212212211112122212222121111112221122221212111111111111111111", "positions_angstrom": [[1.993, 1.491, 9.02], [4.124, 2.274, 7.623], [4.223, 0.161, 12.736], [9.264, 4.665, 6.099], [8.612, 9.083, 10.346], [5.684, 2.677, 5.592], [4.496, 10.143, 9.703], [3.99, 2.312, 11.007], [8.057, 0.922, 10.488], [8.797, 4.752, 7.653], [6.15, 8.639, 12.991], [0.827, 5.787, 9.915], [2.145, 7.383, 8.083], [10.11, 0.345, 8.775], [7.142, 5.754, 10.581], [10.091, 7.033, 12.06], [3.562, 3.446, 9.917], [0.971, 0.713, 8.012], [4.201, 2.12, 6.017], [4.209, 0.537, 5.655], [8.827, 8.846, 6.108], [10.328, 4.364, 11.85], [8.654, 10.401, 9.392], [0.707, 1.694, 6.73], [6.186, 9.282, 6.088], [2.077, 8.446, 6.85], [9.853, 7.606, 6.418], [4.667, 9.713, 6.476], [5.235, 1.354, 13.212], [3.803, 7.711, 12.238], [7.596, 4.674, 11.744], [6.74, 4.844, 9.286], [0.854, 7.152, 9.048], [8.894, 3.687, 11.479], [7.365, 2.613, 7.722], [2.6, 1.71, 11.595], [4.688, 10.034, 8.064], [3.064, 9.873, 10.447], [1.574, 10.03, 12.747], [0.457, 8.264, 10.138], [4.884, 2.732, 12.298], [10.065, 7.369, 8.044], [2.804, 2.816, 5.444], [7.881, 3.848, 8.64], [4.841, 1.189, 10.138], [8.199, 0.853, 12.146], [1.689, 9.894, 7.455], [1.978, 3.761, 7.721], [8.449, 6.623, 10.197], [5.979, 6.599, 11.313], [3.549, 8.567, 6.175], [7.71, 10.076, 8.112], [2.887, 6.76, 13.19], [0.579, 5.756, 11.542], [2.926, 2.761, 8.59], [8.186, 3.61, 5.426], [1.425, 3.113, 6.336], [5.443, 9.01, 10.431], [9.468, 7.809, 10.709], [9.062, 10.244, 12.827], [5.318, 8.07, 11.75], [8.918, 2.36, 12.393], [6.737, 1.005, 12.794], [2.759, 0.097, 11.929], [9.304, 6.249, 5.682], [7.235, 2.443, 6.1], [7.643, 9.903, 6.501], [7.726, 0.898, 5.809], [8.827, 3.401, 9.881], [2.01, 5.763, 12.239], [0.268, 4.088, 5.765], [0.856, 7.983, 5.867], [8.377, 4.793, 23.522], [3.985, 5.826, 14.001], [1.833, 3.04, 23.146], [3.722, 10.141, 16.873], [8.375, 1.294, 23.518], [0.361, 10.041, 21.761], [9.748, 8.29, 22.047], [5.315, 1.189, 20.046], [6.16, 9.603, 15.233], [0.359, 3.042, 21.759], [9.414, 1.5, 17.861], [6.944, 7.395, 14.831], [7.863, 5.944, 18.276], [3.084, 10.048, 21.563], [0.092, 8.311, 20.089], [1.834, 10.041, 23.148], [1.834, 6.54, 23.142], [7.084, 6.541, 23.15], [0.354, 3.112, 18.08], [1.399, 2.996, 19.763], [4.5, 8.293, 22.044], [1.251, 10.115, 19.668], [3.128, 8.293, 23.514], [4.091, 8.455, 17.978], [6.592, 6.729, 19.681], [0.557, 10.295, 17.782], [7.08, 3.04, 23.147], [7.697, 8.33, 19.451], [6.049, 4.749, 17.362], [9.554, 4.813, 18.128], [0.685, 1.292, 23.574], [2.484, 8.397, 19.23], [3.128, 4.79, 23.512], [9.747, 1.291, 22.047], [6.633, 9.974, 19.78], [5.936, 8.295, 23.575], [5.61, 3.04, 21.756], [5.956, 9.697, 17.912], [8.246, 3.289, 18.393], [4.659, 4.786, 15.958], [5.329, 0.55, 16.417], [3.086, 6.543, 21.558], [9.438, 2.018, 16.019], [5.612, 6.543, 21.76], [4.495, 1.29, 22.047], [0.687, 4.794, 23.572], [5.741, 2.647, 17.625], [8.335, 10.042, 21.563], [7.083, 10.041, 23.146], [9.746, 4.792, 22.047], [8.378, 8.291, 23.52], [6.566, 2.649, 19.477], [0.687, 8.288, 23.573], [1.366, 6.632, 19.772], [1.326, 6.719, 16.111], [7.728, 0.97, 19.068], [2.285, 4.801, 19.681], [10.295, 1.252, 19.977], [10.17, 4.938, 20.027], [8.334, 6.541, 21.564], [0.362, 6.541, 21.753], [5.935, 4.791, 23.571], [2.346, 1.294, 19.512], [5.527, 6.81, 17.889], [4.499, 4.791, 22.042], [5.934, 1.291, 23.573], [3.081, 3.037, 21.559], [3.126, 1.293, 23.522], [5.907, 4.658, 19.569], [8.332, 3.045, 21.562], [5.087, 8.288, 19.981], [5.614, 10.042, 21.754], [3.016, 7.306, 16.798], [1.812, 7.432, 14.18], [8.758, 4.62, 14.063], [3.593, 5.17, 15.211], [0.594, 6.332, 17.988], [10.206, 9.519, 16.973], [8.925, 9.962, 17.03], [10.277, 2.952, 14.323], [2.274, 4.995, 15.465], [6.454, 5.342, 13.9], [7.538, 8.173, 16.936], [0.066, 8.976, 13.758], [7.437, 4.808, 15.951], [9.815, 5.314, 16.075], [8.696, 4.928, 15.35], [0.114, 8.487, 16.15], [5.077, 1.684, 14.77], [6.41, 8.552, 14.365]]}, "structure_after_r2SCAN": {"cell_angstrom": [10.5, 10.5, 29.0], "elements": "O O O Si O O Si Si O O O O O O Si O O Si Si O O O Si O O Si Si Si Si O O O Si Si O O O O O O O O O Si O Si O O O O O O Si Si Si O Si O Si O Si O O Si O Si Si O O O O O O O Hf O O O Hf O O O Hf O O O O Hf Hf Hf O Hf Hf Hf O Hf Hf O Hf O Hf Hf O O O Hf Hf O O O O O Hf O O O Hf O O O Hf Hf O Hf O Hf Hf O O O O O O O O O Hf O O O O O O O O O O B O B O Ca O Ca Ca Ca O O B O O B", "tags": "001010111011001110000110000011110101011110001100110011000111111100001100212122211211121222112121112111212212211112122212222121111112221122221212111111111111111111", "positions_angstrom": [[1.993, 1.491, 9.02], [4.124, 2.274, 7.623], [4.298, 0.084, 12.734], [9.264, 4.665, 6.099], [8.638, 8.976, 10.28], [5.684, 2.677, 5.592], [4.525, 10.107, 9.706], [4.046, 2.27, 11.018], [8.054, 0.815, 10.491], [8.797, 4.752, 7.653], [6.242, 8.587, 12.94], [0.883, 5.772, 9.873], [2.145, 7.383, 8.083], [10.11, 0.345, 8.775], [7.236, 5.686, 10.609], [10.223, 6.939, 12.063], [3.593, 3.402, 9.932], [0.971, 0.713, 8.012], [4.201, 2.12, 6.017], [4.209, 0.537, 5.655], [8.827, 8.846, 6.108], [10.454, 4.241, 11.707], [8.674, 10.334, 9.382], [0.707, 1.694, 6.73], [6.186, 9.282, 6.088], [2.077, 8.446, 6.85], [9.853, 7.606, 6.418], [4.667, 9.713, 6.476], [5.325, 1.258, 13.223], [3.893, 7.615, 12.149], [7.705, 4.586, 11.759], [6.762, 4.826, 9.315], [0.854, 7.152, 9.048], [8.993, 3.585, 11.446], [7.365, 2.613, 7.722], [2.66, 1.672, 11.628], [4.688, 10.034, 8.064], [3.097, 9.84, 10.472], [1.642, 10.056, 12.836], [0.496, 8.247, 10.161], [4.959, 2.639, 12.32], [10.065, 7.369, 8.044], [2.804, 2.816, 5.444], [7.881, 3.848, 8.64], [4.878, 1.146, 10.14], [8.272, 0.731, 12.126], [1.689, 9.894, 7.455], [1.978, 3.761, 7.721], [8.559, 6.528, 10.249], [6.09, 6.546, 11.315], [3.549, 8.567, 6.175], [7.71, 10.076, 8.112], [3.077, 6.575, 13.088], [0.69, 5.654, 11.495], [2.926, 2.761, 8.59], [8.186, 3.61, 5.426], [1.425, 3.113, 6.336], [5.486, 8.963, 10.397], [9.528, 7.755, 10.75], [9.155, 10.097, 12.769], [5.41, 8.008, 11.708], [9.04, 2.222, 12.311], [6.84, 0.929, 12.821], [2.824, 0.058, 11.959], [9.304, 6.249, 5.682], [7.235, 2.443, 6.1], [7.643, 9.903, 6.501], [7.726, 0.898, 5.809], [8.833, 3.331, 9.848], [2.145, 5.602, 12.158], [0.268, 4.088, 5.765], [0.856, 7.983, 5.867], [8.955, 4.445, 23.411], [4.254, 5.682, 13.845], [2.41, 2.693, 23.035], [4.115, 9.898, 16.905], [8.952, 0.946, 23.406], [0.939, 9.694, 21.649], [10.325, 7.943, 21.936], [5.806, 0.854, 19.927], [6.511, 9.484, 15.161], [0.937, 2.695, 21.648], [9.858, 1.212, 17.742], [7.334, 7.317, 14.63], [8.324, 5.598, 18.178], [3.662, 9.7, 21.452], [0.591, 7.966, 19.972], [2.411, 9.694, 23.037], [2.411, 6.192, 23.03], [7.662, 6.193, 23.038], [0.815, 2.786, 17.96], [1.893, 2.667, 19.628], [5.077, 7.945, 21.933], [1.736, 9.787, 19.543], [3.705, 7.946, 23.403], [4.557, 8.166, 17.872], [7.079, 6.406, 19.564], [0.997, 9.948, 17.672], [7.658, 2.693, 23.035], [8.182, 8.002, 19.308], [6.483, 4.473, 17.231], [10.034, 4.497, 18.017], [1.262, 0.944, 23.463], [2.983, 8.062, 19.148], [3.705, 4.443, 23.401], [10.325, 0.944, 21.936], [7.137, 9.652, 19.646], [6.514, 7.947, 23.463], [6.187, 2.692, 21.645], [6.411, 9.403, 17.795], [8.684, 2.987, 18.255], [5.134, 4.625, 15.738], [5.672, 0.37, 16.399], [3.664, 6.195, 21.447], [9.815, 1.725, 15.903], [6.19, 6.195, 21.649], [5.072, 0.943, 21.935], [1.264, 4.446, 23.461], [6.156, 2.356, 17.524], [8.913, 9.694, 21.452], [7.66, 9.694, 23.035], [10.323, 4.444, 21.936], [8.955, 7.944, 23.409], [7.031, 2.343, 19.376], [1.264, 7.941, 23.462], [1.89, 6.294, 19.666], [1.733, 6.462, 16.035], [8.211, 0.681, 18.989], [2.787, 4.463, 19.547], [10.799, 0.917, 19.867], [10.679, 4.576, 19.915], [8.912, 6.194, 21.453], [0.94, 6.193, 21.641], [6.513, 4.444, 23.46], [2.833, 0.957, 19.396], [5.993, 6.499, 17.765], [5.076, 4.443, 21.931], [6.511, 0.943, 23.462], [3.658, 2.689, 21.448], [3.704, 0.945, 23.411], [6.358, 4.345, 19.466], [8.909, 2.697, 21.451], [5.597, 7.958, 19.87], [6.191, 9.695, 21.642], [3.445, 7.106, 16.64], [2.023, 7.234, 14.108], [9.171, 4.333, 13.962], [3.994, 4.988, 15.071], [1.075, 6.002, 17.903], [10.59, 9.21, 16.906], [9.33, 9.71, 16.958], [10.575, 2.514, 14.092], [2.706, 4.767, 15.411], [6.752, 5.232, 13.883], [7.973, 7.9, 16.786], [0.209, 8.806, 13.751], [7.841, 4.629, 15.823], [10.225, 5.055, 15.981], [9.121, 4.673, 15.236], [0.402, 8.15, 16.094], [5.206, 1.503, 14.801], [6.7, 8.464, 14.253]]}, "run_times": ["melt and quench of 2 cells with the learned potential PET-MAD, 64 runs (162 atoms): 2,116 to 6,489 s each on 4 vCPUs (AMD EPYC, Intel Xeon).", "r²SCAN relaxation, 128 runs (162 atoms): 113 to 1,052 s each on 16 vCPUs (AMD EPYC, Intel Xeon).", "HSE06 single point, 4 runs (162 atoms): 430 to 796 s each on 16 vCPUs (AMD EPYC, Intel Xeon)."]}